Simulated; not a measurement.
{"formula": "(H3O)F", "space_group": "Pnma", "property": "effective masses", "method": {"name": "r²SCAN+rVV10 without spin–orbit coupling or phonons, as the bare bands' conductivity masses, averaged over each edge's carriers at 300 K", "program": "The DFT code and BoltzTraP2 26.3.1"}, "notes": ["A carrier's mass is the harmonic mean over directions.", "The distance to the next band is the least at one k-point, among the states within 0.1 eV of the edge.", "Coordinates of k are in the reciprocal axes of the conventional cell.", "The remaining notes are on the crystal's structure and ground state.", "In a crystal of molecules, the gap in r²SCAN+rVV10 was typically 35 to 45% narrower than by G₀W₀ in our tests."], "caution": "Some of these results are doubtful; see the notes after them.", "structure": {"cell": {"a": 5.82, "b": 4.163, "c": 5.984}, "sites": [["O", "4c", 0.0694, 0.25, 0.167], ["H", "4c", 0.1918, 0.25, 0.0432], ["H", "8d", 0.0936, 0.0479, 0.2622], ["F", "4c", 0.3669, 0.25, 0.8768]], "relaxed_in": "r²SCAN+rVV10", "starting_structure": "a measured one, of the deuterated compound, from the Crystallography Open Database"}, "values": {"electron_mass_mₑ": 0.54, "electron_masses_by_direction_mₑ": {"along b": 0.52, "along c": 0.54, "along a": 0.56}, "electron_density_of_states_mass_mₑ": 0.54, "effective_density_of_conduction_states_at_300_K_per_cm3": 9.9e+18, "conduction_bottom_at": "Γ", "distance_to_the_next_conduction_band_eV": 3.85, "hole_mass_mₑ": 5.7, "hole_masses_by_direction_mₑ": {"along c": 4.2, "along b": 5.3, "along a": 10}, "hole_density_of_states_mass_mₑ": 8.6, "effective_density_of_valence_states_at_300_K_per_cm3": 6.3e+20, "valence_top_at": "near k = (0.21, 0, 0)", "distance_to_the_next_valence_band_eV": 0.0}, "ground_state": {"method": "r²SCAN+rVV10", "program": "dft", "energy_above_hull_meV_per_atom": 0, "magnetic_order": "none"}, "notes_on_the_results": {"notes": ["The valence band comes within 0.02 eV of its top at Γ too.", "The remaining notes are on the crystal's structure and ground state.", "Its volume ends 10% smaller and its cell's a ends 6% shorter than in the measured structure from which it began. The calculation leaves out thermal and zero-point expansion."], "on_the_method": {"known_error": "We have no test on crystals of molecules or on bands as narrow as its holes', whose masses depend strongly on the functional, and whose real carriers often hop as small polarons."}}, "run_times": {"this_property": ["r²SCAN+rVV10 single point with band energies, 5 runs (20 atoms, 72 k-points): from 6 s (bands at 72 k-points) to 9 s (bands at 320 k-points) on 16 vCPUs (AMD EPYC), summing to 34 s.", "r²SCAN+rVV10 single point with band energies (20 atoms, 72 k-points, bands at 1 k-point): 6 s on 4 vCPUs (AMD EPYC).", "BoltzTraP2, band interpolation and Boltzmann transport (20 atoms, 10 bands, 537 irreducible k-points): 8 s on 4 vCPUs (AMD EPYC).", "Together these used 10 vCPU-minutes."]}}